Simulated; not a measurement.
{"formula": "InSb2Se4Br", "space_group": "C2/m", "property": "an insulator's optical gap, which is its quasiparticle gap less the exciton's binding", "method": {"name": "G₀W₀ with the Wannier–Mott model, starting from the crystal as relaxed in r²SCAN+rVV10", "program": "dft", "as_run": ["Optical gap by G₀W₀, with the Wannier–Mott model in place of the Bethe–Salpeter equation, in the DFT code, from r²SCAN's states on its structure from r²SCAN+rVV10. Spin–orbit coupling, phonons and the ions' screening are left out."], "by_quantity": ["optical gap: G₀W₀ and the Wannier–Mott model, for the lowest exciton, which may be dark or indirect; estimated for the indirect exciton, with the direct one at 1.76 eV, and with the binding by the Wannier–Mott model"], "in_general": "The lowest singlet exciton's binding energy is taken off G₀W₀'s gap from r²SCAN, which copper can make 1 eV too low. Spin–orbit coupling, phonons and the ions' screening are left out. The result missed 45 measured optical gaps above 3 eV by 0.4 eV on average, against HSE06's 0.8. It was 0.3 eV too high in d⁰ and f⁰ oxides under 5 eV, probably partly because our basis is incomplete, and averaged 0.3 too low above 5 eV. The DFT code calculates the quasiparticle levels and solves the equation. Our own scripts extrapolate both in k-points and basis, subtract the binding from the gap, and use the Wannier–Mott formula for an exciton that is too wide.", "caveats": ["No parameter was fitted to measurement, but r²SCAN is G₀W₀'s usual start here because it came nearest to measured gaps in tests, which may have included this crystal."]}, "notes": ["Optical gap by G₀W₀, with the Wannier–Mott model in place of the Bethe–Salpeter equation, in the DFT code, from r²SCAN's states on its structure from r²SCAN+rVV10. Spin–orbit coupling, phonons and the ions' screening are left out."], "values": {"optical_gap_by_G₀W₀_and_the_Wannier–Mott_model_in_eV": "1.67 (estimated for the indirect exciton, with the direct one at 1.76 eV, and with the binding by the Wannier–Mott model)", "energy_of_the_lowest_direct_exciton_by_G₀W₀_and_the_Wannier–Mott_model_in_eV": 1.76, "excess_of_the_least_direct_gap_over_the_band_gap_by_G₀W₀_before_the_exciton_in_eV": 0.09, "binding_energy_of_the_exciton_that_the_optical_gap_counts_in_eV": "0.03 (by the Wannier–Mott model)", "band_gap_by_G₀W₀_before_the_exciton_in_eV": 1.7, "is_found_to_have_a_dark_or_weak_lowest_exciton_with_no_bright_line_within_0.4_eV_(counted_as_no_if_its_brightness_isn't_calculated)": false}, "structure": {"cell": {"a": 20.929, "b": 4.005, "c": 12.056, "beta": 118.65}, "sites": [["In", "4i", 0.1636, 0, 0.4394], ["Sb", "4i", 0.2038, 0, 0.0933], ["Sb", "4i", 0.4523, 0, 0.2222], ["Se", "4i", 0.0381, 0, 0.2162], ["Se", "4i", 0.1798, 0, 0.8594], ["Se", "4i", 0.2877, 0, 0.6556], ["Se", "4i", 0.4015, 0, 0.9768], ["Br", "4i", 0.395, 0, 0.4669]], "relaxed_in": "r²SCAN+rVV10", "starting_structure": "a measured one from the Crystallography Open Database"}, "notes_on_the_results": {"notes": ["Band gap by G₀W₀: 1.70 eV, indirect, from a point near k = (0.5, 0, 0.11) to a point near k = (0.67, 0, −0.5). At their nearest, the two edges' k-points lie 0.26 Å⁻¹ apart. The least direct gap is 1.79 eV, at a point near k = (0.52, 0, 0.04). Here k is in the reciprocal axes of the conventional cell.", "The bands' curvature at r²SCAN's least direct gap suggests an exciton with a radius of 24 Å, too wide for the equation's k-meshes, so the equation wasn't tried. The Wannier–Mott model stands in, with r²SCAN's masses and an electronic permittivity of 11.13 by perturbation theory. It gives a binding energy of 0.03 eV. The exciton's brightness isn't calculated.", "Optical gap: 1.67 eV, with a numerical error of about 0.07 eV. That is an estimate of the indirect exciton's energy. Only the direct exciton is calculated, which lies at 1.76 eV, and the indirect one is taken to be bound as strongly. Light makes an indirect exciton only with a phonon, so absorption begins weakly.", "Spin–orbit coupling narrows r²SCAN's gap by 0.07 eV, which isn't included."], "on_the_method": {"caveats": ["The bands' curvature at r²SCAN's least direct gap suggests an exciton with a radius of 24 Å, too wide for the equation's k-meshes, so the equation wasn't tried. The Wannier–Mott model stands in, with r²SCAN's masses and an electronic permittivity of 11.13 by perturbation theory. It gives a binding energy of 0.03 eV.", "Optical gap: 1.67 eV, with a numerical error of about 0.07 eV. That is an estimate of the indirect exciton's energy."], "uncertainty_of_the_calculation": {"optical gap": "0.07 eV"}}}, "run_times": {"this_calculation": ["G₀W₀@r²SCAN quasiparticle energies with their ground state, 2 runs (16 atoms, 3 k-points): 18 s (1,121 bands, 100 eV screening cutoff) and 71 s (1,227 bands, 105 eV screening cutoff) on 4 vCPUs.", "G₀W₀@r²SCAN quasiparticle energies with their ground state, 2 runs (16 atoms): 29 s (15 k-points, 1,121 bands, 100 eV screening cutoff) and 56 s (3 k-points, 2,278 bands, 165 eV screening cutoff) on 16 vCPUs.", "G₀W₀@r²SCAN quasiparticle energies with their ground state (16 atoms, 3 k-points, 4,365 bands, 260 eV screening cutoff): 1.7 min on 60 vCPUs (AMD EPYC).", "r²SCAN+rVV10 single point with band energies (16 atoms, 24 k-points, bands at 3 k-points): 15 s on 4 vCPUs (Intel Xeon).", "r²SCAN single point (16 atoms, 24 k-points): 8 s on 4 vCPUs (AMD EPYC).", "r²SCAN single point (16 atoms, 81 k-points): 7 s on 16 vCPUs (AMD EPYC).", "r²SCAN single point with band energies, 4 runs (16 atoms): from 7 s (81 k-points, bands at 1 k-point) to 36 s (81 k-points, bands at 53 k-points) on 16 vCPUs, summing to 65 s.", "r²SCAN single point with band energies (16 atoms, 24 k-points, bands at 3 k-points): 15 s on 4 vCPUs (Intel Xeon).", "r²SCAN DFPT permittivity and Born charges with their ground state (16 atoms, 120 k-points, 1,152-point k-mesh for the field's response in a reduced basis): 14 min on 32 vCPUs (AMD EPYC).", "r²SCAN+SOC single point with band energies (16 atoms, 24 k-points, with a search for the band edges over many further k-points): 31 s on 16 vCPUs (AMD EPYC).", "Together these used 10 vCPU-hours."]}}